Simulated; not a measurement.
{"formula": "Fe5(PO4)2(P2O7)2", "space_group": "P2_1", "property": "relaxed structure and formation energy", "method": {"name": "r²SCAN+U (U = 2.5 eV on Fe)", "program": "dft", "known_error": "On oxides and halides with a U in our tests, it missed measured formation enthalpies by 0.03 eV per atom and volumes by 1% on average. Its competing phases and elements may have used any of our builds. Put on one zero, their energies agreed within 0.13 meV per atom in nine of ten, but about one magnetic run in fifty ended in another state."}, "notes": ["The hull is built from a list of measured and predicted phases of these elements, in the same method. Most of those were relaxed by a learned potential and then loosely by DFT, which in a few left the potential's cell as it was.", "The energies of the metals with a U, and of O₂, F₂ and Cl₂, each have a shift that is fitted to measured formation enthalpies.", "A label such as Fe1 counts that element's sites, in the structure's order.", "The formation energy is relative to Fe's fitted energy, black P (measured enthalpies usually start from red P or else from white P, which lies higher) and O₂'s fitted energy.", "In our tests on oxides, the gap in r²SCAN with a U missed measured ones by 0.5 eV on average, and was about as often too wide as too narrow.", "r²SCAN+U can choose the wrong magnetic order, or give one to a crystal that really has none.", "With a U, an order of the d orbitals can distort a crystal far more than it really does."], "caution": "Some of these results are doubtful; see the notes after them.", "values": {"formation_energy_eV_per_atom": -2.209, "energy_above_hull_meV_per_atom": 19, "band_gap_eV": 0.56, "gap_is_direct": true, "least_direct_gap_eV": 0.56, "density_g_per_cm3": 3.19, "volume_Å3_per_atom": 12.89, "magnetic_order": "ferrimagnetic", "kind_of_order_is_decided_in_this_method": true, "net_moment_μB_per_formula_unit": 4.0, "dimensions_of_bonding": 3, "is_polar": true, "nearest_neighbours_Å": {"P–O": 1.5, "Fe–O": 1.89}, "neighbours": {"Fe1 and Fe2": "6 O (5 at 1.89 to 2.12 and 1 at 2.39 to 2.54 Å) [FeO₆ octahedron, uneven bonds, angles 68 to 108°; more O from 2.98 Å]", "Fe3": "6 O at 1.95 to 2.13 Å [FeO₆ octahedron, angles 83 to 98°]", "Fe4": "6 O (5 at 1.92 to 2.07 and 1 at 2.36 Å) [FeO₆ octahedron, uneven bonds, angles 77 to 103°]", "Fe5": "6 O (5 at 1.98 to 2.14 and 1 at 2.44 Å) [FeO₆ octahedron, uneven bonds, angles 67 to 108°]", "P1, P2, P3, P4, P5 and P6": "4 O at 1.50 to 1.62 Å", "O1, O10, O12 and O22": "1 P at 1.51 to 1.54 Å and 2 Fe (1 at 1.95 to 2.12 and 1 at 2.36 to 2.54 Å)", "O2, O7, O8, O15, O16 and O21": "1 P at 1.51 to 1.58 Å and 2 Fe at 1.95 to 2.14 Å", "O3, O4, O6, O9, O11, O13, O14, O18, O19 and O20": "1 P at 1.50 to 1.53 Å and 1 Fe at 1.89 to 1.98 Å (P–O–Fe 135 to 156°)", "O5 and O17": "2 P at 1.57 to 1.62 Å (126 to 128° apart)"}, "shortest_distances_of_other_pairs_Å": {"Fe–P": 2.71, "Fe–Fe": 3.04}, "lowest_mixture_of_other_formulas": [{"formula": "Fe3(P2O7)2", "space_group": "Pnma", "share_of_atoms": 0.636, "formation_energy_eV_per_atom": -2.247, "structure_is_from": "the Materials Project"}, {"formula": "FePO4", "space_group": "P-1", "share_of_atoms": 0.364, "formation_energy_eV_per_atom": -2.197, "structure_is_from": "the Materials Project"}], "energy_above_that_mixture_meV_per_atom": 19}, "structure": {"cell": {"a": 10.44, "b": 6.799, "c": 12.436, "beta": 105.37}, "sites": [["Fe", "2a", 0.0451, 0, 0.1406], ["Fe", "2a", 0.0507, 0.7037, 0.3327], ["Fe", "2a", 0.2598, 0.7128, 0.002], ["Fe", "2a", 0.4488, 0.7215, 0.6708], ["Fe", "2a", 0.4499, 0.4364, 0.8593], ["P", "2a", 0.0254, 0.4617, 0.0847], ["P", "2a", 0.1486, 0.9003, 0.5817], ["P", "2a", 0.1686, 0.5924, 0.7406], ["P", "2a", 0.3285, 0.8434, 0.2582], ["P", "2a", 0.3507, 0.5329, 0.4178], ["P", "2a", 0.4687, 0.9688, 0.9088], ["O", "2a", 0.0194, 0.632, 0.1619], ["O", "2a", 0.0673, 0.4352, 0.7557], ["O", "2a", 0.0779, 0.2747, 0.1484], ["O", "2a", 0.0917, 0.0739, 0.6302], ["O", "2a", 0.094, 0.7077, 0.6317], ["O", "2a", 0.0937, 0.8824, 0.4572], ["O", "2a", 0.1083, 0.5135, 0.9998], ["O", "2a", 0.1106, 0.9251, 0.0058], ["O", "2a", 0.1904, 0.7301, 0.8394], ["O", "2a", 0.1925, 0.9214, 0.2662], ["O", "2a", 0.199, 0.5289, 0.379], ["O", "2a", 0.2953, 0.5102, 0.7221], ["O", "2a", 0.2988, 0.8971, 0.6198], ["O", "2a", 0.3065, 0.6968, 0.164], ["O", "2a", 0.3879, 0.9193, 0.9956], ["O", "2a", 0.3911, 0.5023, 0.0058], ["O", "2a", 0.3945, 0.7376, 0.3717], ["O", "2a", 0.4057, 0.5476, 0.542], ["O", "2a", 0.4113, 0.369, 0.3655], ["O", "2a", 0.4167, 0.1503, 0.843], ["O", "2a", 0.4241, 0.0046, 0.2466], ["O", "2a", 0.4725, 0.7896, 0.8352]], "relaxed_in": "r²SCAN+U (U = 2.5 eV on Fe)", "before_relaxation": {"source": "a calculated one from the Materials Project", "space_group": "P2_1/c", "cell": {"a": 12.661, "b": 6.681, "c": 10.549, "beta": 104.54}, "sites": [["Fe", "2a", 0, 0, 0], ["Fe", "4e", 0.1394, 0.239, 0.2892], ["Fe", "4e", 0.3353, 0.5016, 0.2974], ["P", "4e", 0.0868, 0.7419, 0.776], ["P", "4e", 0.258, 0.1175, 0.0729], ["P", "4e", 0.4187, 0.6993, 0.5891], ["O", "4e", 0.0013, 0.2111, 0.8598], ["O", "4e", 0.0036, 0.7124, 0.3623], ["O", "4e", 0.1517, 0.5533, 0.8216], ["O", "4e", 0.1602, 0.5219, 0.553], ["O", "4e", 0.1617, 0.5769, 0.2705], ["O", "4e", 0.2492, 0.22, 0.6738], ["O", "4e", 0.2711, 0.2002, 0.9418], ["O", "4e", 0.3666, 0.0004, 0.139], ["O", "4e", 0.3696, 0.6238, 0.1459], ["O", "4e", 0.385, 0.6957, 0.439], ["O", "4e", 0.4598, 0.1791, 0.8518]]}}, "notes_on_the_results": {"notes": ["DFT reaches this structure both by itself and after a learned potential has taken the relaxation's first steps. No distortion of lower symmetry was looked for, except any that an order of spins or orbitals brings, so the crystal may be unstable against one.", "The crystal's relaxation began in space group P2_1/c with 66 atoms in the primitive cell, and didn't keep that symmetry.", "Through their 6 O, Fe1 and Fe5 each share a face with 1 Fe, an edge with 1 P, and corners with 2 Fe (Fe–O–Fe 114 to 126°) and 4 P. Through their 6 O, Fe2 and Fe4 each share a face with 1 Fe, and corners with 6 P. Through its 6 O, Fe3 shares corners with 4 Fe (Fe–O–Fe 114 to 126°) and 6 P. Through their 4 O, P1 and P6 each share an edge with 1 Fe, and corners with 5 Fe. Through their 4 O, P2 and P5 each share corners with 3 Fe and 1 P (P–O–P 126 to 128°). Through their 4 O, P3 and P4 each share corners with 5 Fe and 1 P (P–O–P 126 to 128°).", "The FePO₄ in the mixture lies 17 meV per atom below a measured form, which is in space group P3_121 (COD 1518115).", "No other structure of this formula was found to lie lower.", "Occupations of the d shells' natural orbitals, out of 1 for each spin, with U = 2.5 eV on Fe: Fe3, majority 1.00 × 2, 0.99 × 3 and minority 0.23, 0.22, 0.10 × 2, 0.07; Fe1, majority 1.00 × 2, 0.99 × 3 and minority 0.26, 0.20, 0.13, 0.10, 0.06; Fe5, majority 1.00 × 3, 0.99 × 2 and minority 0.97, 0.10, 0.08, 0.04, 0.03; Fe2, majority 0.99 × 5 and minority 0.21, 0.19, 0.12, 0.10, 0.09. Other sites are left out.", "The electrons with a U may settle in several states, and this is the lowest that a search found in this cell. The orbitals with a U have less symmetry than the starting structure, and the atoms were free to follow.", "The band gap is direct, at the zone-boundary point k = (0.5, 0.5, 0). Both edges of the gap belong to the minority spin. The valence bands are as high at the zone-boundary point k = (0.5, 0, −0.5), to within 0.01 eV. The conduction bands are as low at the zone-boundary point k = (0.5, 0.5, −0.5), to within 0.01 eV. Here k is in the reciprocal axes of the conventional cell."]}, "run_times": {"relaxation_and_ground_state": ["The learned potential PET-OMat, first guess at the structure, which DFT may not use (66 atoms): 19 s on 4 vCPUs (Intel Xeon).", "r²SCAN+U single point, 177 runs: from 13 s (66 atoms, 9 k-points, spin-polarised, light settings) to 7.2 min (66 atoms, 50 k-points, spin-polarised) on 16 vCPUs, summing to 4.8 h.", "r²SCAN+U search for the lowest filling of the orbitals, 4 runs (66 atoms, spin-polarised, light settings): from 1.9 min to 15 min (both of those: 9 k-points) on 16 vCPUs, summing to 42 min.", "r²SCAN+U relaxation, 11 runs (spin-polarised): from 86 s (66 atoms, 24 k-points, 7 steps) to 12 min (66 atoms, 50 k-points, 13 steps) on 16 vCPUs, summing to 54 min.", "r²SCAN+U single point with band energies, 2 runs (66 atoms, 50 k-points, spin-polarised): 4.6 min (bands at 79 k-points) and 6.0 min (bands at 64 k-points) on 16 vCPUs (Intel Xeon).", "Together these used 106 vCPU-hours."]}}